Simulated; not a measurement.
{"film": "hydrogenated amorphous carbon (a-C:H) with 36% H", "guest": "Na", "charge": "0", "method": "Plane-wave PAW DFT in our DFT code, at Γ, in fixed periodic cells with one added atom of the guest. Many starts were proposed by a learned potential, and r²SCAN found every structure here, with a cutoff of 330 eV, coarse grids and a held total spin. Energies are single points at those structures, with a free spin and the program's search for lower electronic states, in r²SCAN, r²SCAN+rVV10 and PBEsol at 570 eV, and in HSE06 and DD-PBE0 at 510 eV. (The cutoffs are smooth, and the program's warnings quote their upper ends, 10% higher.) Another method may prefer another site, spin or path than r²SCAN's. DD-PBE0 is PBE0 with 1/ε∞ of exact exchange, here 0.27. A full shell with a wide gap was tested for a magnetic state only in r²SCAN. There is no spin–orbit coupling, and no thermal or zero-point term. A cell's highest filled and lowest empty Kohn–Sham levels are given where they lie at the guest, shifted for its images, which can put them outside the gap.", "cells": "The film is modelled by 5 periodic cells, with no surface, which were chosen from 12 for a low energy and a wide gap. Each was built from chosen groups, with no dangling bond, by Wooten, Winer and Weaire's bond switching on our own rough springs, at a chosen 1.75 g/cm³, so its chemistry is assumed, and a deposited film has more defects. The learned potential PET-MAD-S 1.6 then relaxed each, with or without a brief anneal, and kept whichever of 20 or more local disturbances lowered it, and r²SCAN+rVV10 relaxed it to zero stress. This record uses 2 of them.", "check_against_measurements": "This film and charge haven't been checked. In the method's main check, which it missed, singly charged ions' barriers in SiO₂ and As₂Se₃ were about a quarter too low. Six looser comparisons were from 56% too low to 31% too high, and four disputed or doubtful measurements were missed by factors of 2 to 9.", "known_errors": "Cells' barriers scatter by a median 21% of their mean. A missed chain leaves a barrier too high, and a missed site too low. Searched twice as hard from another seed, 11 barriers under 2.8 eV moved by a mean of 7% (37% at worst). Higher ones are usually too high: 11 moved by a mean of 12% (39% at worst), mostly downwards. The RPA, at r²SCAN's structures, differed from 113 full shells' barriers by a mean of 4%, and VASP's r²SCAN from 14 barriers by 1%. In cells four times as large, 9 barriers at charge +1 moved by a mean of 1.4%, and 3 other saddles weren't found again. Real films have rarer and deeper traps, and other defects, than a few small cells do.", "film_alone": {"atoms_in_a_cell": {"C": 96, "H": 54}, "density_g_per_cm3": 1.75, "r²SCAN_permittivity_at_Γ_as_a_median_of_three_cells": {"static": 3.82, "optical": 3.73}, "gap_at_Γ_eV": {"r²SCAN": 2.42, "r²SCAN+rVV10": 2.41, "PBEsol": 2.22, "HSE06": 3.15, "DD-PBE0": 4.03}}, "definitions": "A cell's barrier is the highest top on the lowest chain of hops found that takes the guest from its lowest site to a site at least 10 Å away, and counts from the lowest site. The search, in r²SCAN, pulled the guest from the low sites in many directions, ran elastic bands between some of them, converged the saddles that mattered, and relaxed to both sides of each. The other methods were run only at the first site and r²SCAN's one or two highest tops, so they can miss their own highest. It's that atom's own barrier, with no field and no other defect. The charge is the whole cell's, and the barrier has no correction for its images. The film's strain energy is that of its atoms as they stand, with the guest taken away, over the untouched film. Its lasting change compares the last site with the first, each emptied and relaxed. Two of the film's atoms count as bonded up to 0.33 Å over their covalent radii's sum, unless both are Si, Ge, B or P and they share two or more N, O or C neighbours. A bond is listed as broken or made only if their distance also changes by over 0.5 Å, and a metal's contacts with metals, Si or Ge aren't listed.", "this_charge's_mean_energy_over_the_stablest_at_mid-gap_eV": {"r²SCAN": 0.34, "HSE06": 0.49}, "mean_barrier_eV": {"r²SCAN": 1.12, "r²SCAN+rVV10": 1.12, "PBEsol": 1.11, "HSE06": 1.17, "DD-PBE0": 1.18}, "methods_spread_percent_of_r²SCAN's": 6, "methods_agree_on_the_cells'_order": false, "rates": {"about": "log₁₀ of the rate a second of such a move, from each method's mean barrier, with an assumed prefactor of 10¹³ a second, no field, and the film and the charge unchanged. An error of 0.2 eV is 1.5 powers of ten at 400 °C.", "100 °C": {"r²SCAN": -2.1, "r²SCAN+rVV10": -2.1, "PBEsol": -2.0, "HSE06": -2.8, "DD-PBE0": -2.9, "r²SCAN's_slowest_and_fastest_cells": [-2.4, -1.8]}, "400 °C": {"r²SCAN": 4.6, "r²SCAN+rVV10": 4.6, "PBEsol": 4.7, "HSE06": 4.2, "DD-PBE0": 4.2, "r²SCAN's_slowest_and_fastest_cells": [4.5, 4.8]}}, "by_cell": {"cell 1": {"search": "151 pulls and 10 bands met 36 sites and 11 converged saddles, in 5,206 force calls, of which the last 3,695 gained little or nothing.", "barrier_eV": {"r²SCAN": 1.09, "r²SCAN+rVV10": 1.1, "PBEsol": 1.08, "HSE06": 1.19, "DD-PBE0": 1.21}, "r²SCAN": {"lowest_site": {"film's_bonds_changed": {"broken": {"C–H": 1}, "made": {"C–H": 1}}, "neighbours_Å": "H 2.37, H 2.38, C 2.43, H 2.49, H 2.50, C 2.80", "guest's_Bader_charge_e": 0.87, "cell's_moment_μB": 1.0, "guest's_Hirshfeld_moment_μB": 0.02, "highest_filled_level": {"over_the_film's_valence_edge_eV": 0.99, "share_on_the_guest": 0.05}, "lowest_empty_level": {"over_the_film's_valence_edge_eV": 2.06, "share_on_the_guest": 0.04}, "film's_strain_energy_eV": 1.05, "atoms_within_3.6_Å_of_the_guest_xyz": "H -0.65 1.37 -1.81; H 0.33 1.98 1.27; C -1.99 -0.31 1.35; H -1.17 -1.21 -1.84; H 0.08 -1.64 1.88; C -1.95 1.11 1.39; H 0.73 -2.61 0.32; C 1.31 0.37 2.44; C -1.72 1.15 -1.94; C 0.71 1.74 2.28; C -2.19 2.02 0.39; C -2.55 1.56 -0.97; H 2.83 -1.21 0.70; H 1.41 -0.31 -2.93; C -0.31 -1.51 2.90; H -0.15 -0.82 -3.18; C -1.17 -1.04 -2.92; C -1.76 -1.04 2.68; H -3.45 -0.71 -0.27; C -3.35 -0.78 0.82; H 0.82 1.44 -3.13; C 0.59 -0.41 3.50"}, "highest_top": {"distance_from_the_lowest_site_Å": 8.9, "film's_bonds_changed_since_then": "none", "neighbours_Å": "H 1.90, H 1.96, C 2.36, C 2.42, C 2.52, H 2.53", "guest's_Bader_charge_e": 0.86, "cell's_moment_μB": 1.0, "film's_strain_energy_eV": 1.31, "atoms_within_3.6_Å_of_the_guest_xyz": "H 0.42 -0.99 1.57; H -0.80 1.60 0.80; C 1.52 -0.61 -1.70; C -1.07 -0.24 -2.16; C -1.75 -1.22 -1.34; H 1.88 1.52 0.76; H 2.05 0.33 -1.68; C 0.27 -0.80 -2.57; C -0.74 2.67 0.59; H 0.27 1.95 -2.05; C 0.69 -1.93 2.04; C -2.77 -0.73 -0.46; H -2.29 0.65 1.75; C 2.09 -1.76 -1.30; H -1.26 -0.41 2.77; C -1.21 -2.45 -1.58; C -1.72 0.85 -2.60; C 1.72 2.31 1.52; C -3.18 0.56 -0.54; H 1.36 1.83 2.43; C -0.88 3.11 -0.83; C 0.05 -2.37 -2.42; H -3.15 -1.36 0.34; C 0.65 3.27 0.98; C 1.05 -3.04 1.33; C 1.23 -2.97 -1.50"}, "hops": [{"top_eV": 1.08, "neighbours_at_the_top_Å": "H 2.20, H 2.26, H 2.28, H 2.31, H 2.53, H 2.55", "next_site_eV": 0.4, "neighbours_there_Å": "H 2.31, H 2.32, H 2.45, C 2.46, H 2.50, H 2.57, C 2.59, C 2.60", "guest_moves_Å": 6.2, "film's_largest_move_Å": 2.1, "lesser_sites_passed": 1}, {"top_eV": 1.09, "neighbours_at_the_top_Å": "H 1.90, H 1.96, C 2.36, C 2.42, C 2.52, H 2.53", "next_site_eV": 0.38, "neighbours_there_Å": "H 2.17, H 2.46, C 2.50, C 2.50, C 2.63", "guest_moves_Å": 3.0, "film's_largest_move_Å": 2.0, "lesser_sites_passed": 1}, {"top_eV": 0.49, "neighbours_at_the_top_Å": "H 2.10, C 2.41, H 2.49, C 2.55, C 2.62", "next_site_eV": 0.37, "neighbours_there_Å": "H 2.46, C 2.50, C 2.58, C 2.94", "guest_moves_Å": 2.6, "film's_largest_move_Å": 1.1}], "film's_bonds_changed_at_the_end": "none", "lasting_change_in_the_film_eV": 0.0}}, "cell 2": {"search": "105 pulls and 10 bands met 20 sites and 9 converged saddles, in 4,114 force calls, of which the last 3,649 gained little or nothing.", "barrier_eV": {"r²SCAN": 1.14, "r²SCAN+rVV10": 1.14, "PBEsol": 1.15, "HSE06": 1.14, "DD-PBE0": 1.14}, "r²SCAN": {"lowest_site": {"film's_bonds_changed": "none", "neighbours_Å": "H 2.33, C 2.53, C 2.60, C 2.62, C 2.96", "guest's_Bader_charge_e": 0.89, "cell's_moment_μB": 1.0, "guest's_Hirshfeld_moment_μB": 0.01, "film's_strain_energy_eV": 0.2, "atoms_within_3.6_Å_of_the_guest_xyz": "H 0.16 2.08 1.04; C -1.67 -1.72 0.80; C -1.35 -2.16 -0.50; C -1.38 -0.34 -2.20; H -0.44 0.79 2.50; C 0.12 2.70 0.14; C -2.59 -0.66 1.23; C -2.77 0.92 -0.50; H -0.56 -2.90 -0.57; C -2.34 1.97 0.22; C -1.89 -1.70 -1.83; C -0.98 -2.26 1.95; H 2.35 0.17 -2.12; C -2.40 0.71 -1.94; C -0.49 -0.07 -3.14; C -1.11 0.07 3.04; C -1.32 2.95 -0.36; C -0.64 -1.37 2.91; C -2.47 0.08 2.38; C 1.25 3.37 -0.14"}, "highest_top": {"distance_from_the_lowest_site_Å": 5.1, "film's_bonds_changed_since_then": "none", "neighbours_Å": "H 1.99, H 2.05, H 2.07, H 2.12, H 2.53", "guest's_Bader_charge_e": 0.88, "cell's_moment_μB": 1.0, "guest's_Hirshfeld_moment_μB": 0.01, "film's_strain_energy_eV": 0.44, "atoms_within_3.6_Å_of_the_guest_xyz": "H -1.68 -0.53 0.91; H 0.32 -2.02 0.10; H -1.31 1.01 -1.25; H 0.85 1.39 -1.36; H 2.32 -0.95 0.39; H 1.17 2.15 1.00; C -2.49 -1.12 0.44; C -1.42 2.09 -1.43; C 0.64 -2.73 0.88; C -2.56 -0.96 -1.10; H 0.48 -2.31 1.88; H 2.75 1.01 -0.80; C 0.86 2.43 -1.73; H -1.18 2.79 0.68; C -0.96 3.09 -0.35; H -0.15 0.48 -3.25; H -2.70 1.25 1.64; C 1.52 3.09 0.53; C 0.57 3.38 -0.61; C 2.93 -1.86 0.37; C -2.25 -2.15 -1.79; C -2.31 -2.60 0.90"}, "hops": [{"top_eV": 1.14, "neighbours_at_the_top_Å": "H 1.99, H 2.05, H 2.07, H 2.12, H 2.53", "next_site_eV": 0.27, "neighbours_there_Å": "C 2.50, C 2.56, H 2.57, C 2.81, C 2.87", "guest_moves_Å": 6.9, "film's_largest_move_Å": 0.6, "lesser_sites_passed": 1}, {"top_eV": 0.52, "neighbours_at_the_top_Å": "H 2.17, H 2.37, C 2.41, H 2.54", "next_site_eV": 0.0, "neighbours_there_Å": "H 2.33, C 2.53, C 2.60, C 2.62, C 2.96", "guest_moves_Å": 4.2, "film's_largest_move_Å": 0.6}], "film's_bonds_changed_at_the_end": "none", "lasting_change_in_the_film_eV": 0.0}}}, "doubts": ["Some of these results are doubtful; see the notes after them."], "notes_on_the_results": {"doubts": ["At the highest top in cell 1, in r²SCAN, r²SCAN+rVV10 and PBEsol, an electron lies in the film, away from the guest.", "At the highest top in cell 1, in HSE06 and DD-PBE0, much of the spin lies in the film, away from the guest.", "At the lowest site in cell 2, in r²SCAN, r²SCAN+rVV10 and PBEsol, an electron lies in the film, away from the guest.", "At the highest top in cell 2, in r²SCAN, r²SCAN+rVV10, PBEsol, HSE06 and DD-PBE0, an electron lies in the film, away from the guest."]}, "run_times": ["further relaxations at one charge, in r²SCAN at the searches' cutoff, in our DFT code, 2 runs (151 atoms): 84 to 85 s each on one H200.", "a stretch of the search for hops, in r²SCAN at the searches' cutoff, in our DFT code, 2 runs (151 atoms): 593 to 705 s each on one H200.", "single points in r²SCAN, with the search for lower states, in our DFT code, 5 runs (150 to 151 atoms): 138 to 468 s each on 8 vCPUs (AMD EPYC, Intel Xeon).", "single points in r²SCAN, then r²SCAN+rVV10, then PBEsol, with the search for lower states, in our DFT code, 5 runs (151 atoms): 115 to 302 s each on 8 vCPUs (AMD EPYC, Intel Xeon).", "single points in HSE06, then DD-PBE0, with the search for lower states, in our DFT code, 5 runs (151 atoms): 18 to 41 s each on one H200.", "relaxations of the film with the guest taken out, in r²SCAN at the searches' cutoff, in our DFT code, 2 runs (150 atoms): 86 to 167 s each on 4 vCPUs (AMD EPYC)."]}